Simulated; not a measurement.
{"formula": "Cd2Si2AsP3", "space_group": "C2", "property": "surface energy and band edges", "of": {"face": "(1 0 0)", "terminations": ["CdSi, with 2 P at 1.29 Å beneath it as cut", "AsP, with CdSi at 1.35 Å beneath it as cut"]}, "method": {"name": "r²SCAN on a slab", "program": "dft"}, "notes": ["The cut breaks 3.0 Cd–As (2.64 Å), 3.0 Cd–P (2.56 Å), 3.0 Si–As (2.35 Å) and 3.0 Si–P (2.26 Å) bonds per nm², for the two new faces together.", "The slab's two sides differ, so its energy and stress are their means, and any pair of numbers is in the order of the terminations.", "The slab is bare and stoichiometric. A learned potential (PET-OMat) chose its cut.", "The remaining notes are on the crystal's structure and ground state.", "The gap in r²SCAN is typically 20 to 30% too narrow, by our tests."], "caution": "Some of these results are doubtful; see the notes after them.", "structure": {"cell": {"a": 12.007, "b": 5.73, "c": 5.77, "beta": 118.15}, "sites": [["Cd", "4c", 0.1289, 0, 0.8713], ["Si", "4c", 0.1271, 0.4871, 0.3822], ["As", "2a", 0, 0.7016, 0], ["P", "2b", 0, 0.2861, 0.5], ["P", "4c", 0.2497, 0.2394, 0.2969]], "relaxed_in": "r²SCAN", "starting_structure": "a calculated one from the Open Quantum Materials Database", "slab": {"atoms": 32, "thickness_A": 21.2, "surface_cell": {"a": 5.73, "b": 5.77, "gamma": 90.0}}}, "values": {"mean_surface_energy_J_per_m2": null, "ionisation_energy_eV": null, "electron_affinity_eV": null}, "ground_state": {"method": "r²SCAN", "program": "dft", "energy_above_hull_meV_per_atom": 3, "magnetic_order": "none"}, "notes_on_the_results": {"notes": ["As cut, the slab has an electric field inside, from a polar cut or from charge that passes between its sides, and it wasn't relaxed. Another termination of this face needn't have one. Such a field tilts a slab's levels, and makes its energy depend on its thickness. So its figures are unreliable, and none is given as a value."], "on_the_method": {"known_error": "None applies, since it gives no value."}}, "run_times": {"this_property": ["The learned potential PET-OMat, first guess at the structure, which DFT may not use (8 atoms): 11 s on 4 vCPUs (AMD EPYC).", "The learned potential PET-OMat, screening and relaxations of candidate slabs, 3 runs (at most 128 atoms): from 60 s (1 face) to 8.2 min (15 faces) on 16 vCPUs (AMD EPYC), summing to 11 min.", "r²SCAN single point, 19 runs: from 9 s (24 atoms, 12 k-points, cell with vacuum) to 2.3 min (32 atoms, 100 k-points, cell with vacuum) on 16 vCPUs (AMD EPYC), summing to 14 min.", "r²SCAN single point, 8 runs: from 9 s (8 atoms, 72 k-points) to 58 s (48 atoms, 3 k-points, cell with vacuum) on 4 vCPUs, summing to 3.1 min.", "r²SCAN relaxation in a fixed cell, 2 runs (24 atoms, 9 k-points, cell with vacuum, 5 steps): 40 to 65 s each on 4 vCPUs.", "r²SCAN relaxation in a fixed cell, 8 runs (cell with vacuum): from 35 s (40 atoms, 9 k-points, 5 steps) to 95 s (64 atoms, 8 k-points, 7 steps) on 16 vCPUs (AMD EPYC), summing to 8.0 min.", "r²SCAN single point with band energies, 5 runs (cell with vacuum): from 53 s (40 atoms, 12 k-points, bands at 20 k-points) to 3.2 min (64 atoms, 15 k-points, bands at 22 k-points) on 16 vCPUs (AMD EPYC), summing to 9.2 min.", "r²SCAN single point with band energies, 2 runs (8 atoms, bands at 1 k-point): 9 s (60 k-points) and 9 s (48 k-points) on 4 vCPUs (AMD EPYC).", "HSE06 single point with band energies (8 atoms, 60 k-points, bands at 5 k-points): 30 s on 16 vCPUs (AMD EPYC).", "HSE06 single point, 5 runs (cell with vacuum): from 2.5 min (24 atoms, 4 k-points) to 2.1 h (48 atoms, 6 k-points) on 16 vCPUs (AMD EPYC), summing to 3.1 h.", "Together these used 61 vCPU-hours.", "These runs were for 6 cuts of its faces together."]}}